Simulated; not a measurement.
{"formula": "FeRhSi", "space_group": "P4/nmm", "property": "electric field gradients and quadrupole couplings", "method": {"name": "r²SCAN", "program": "dft", "known_error": "In our tests on 74 crystals, none a known magnet or with a U, 83 quadrupole couplings lay typically 10% from the measured ones, but small ones can be far off, and in four salts with nearly degenerate d orbitals Fe's Mössbauer splittings were mostly 1.6 to 3 times too large."}, "notes": ["The gradients are for atoms at rest. Vzz is the tensor's principal value of largest size.", "The gradients are those of the magnetic state, whose order, uneven filling of the orbitals or slight distortion can give a site a gradient or an asymmetry that the structure's symmetry forbids. Where it makes a site's atoms differ, the largest is given.", "The remaining notes are on the crystal's structure and ground state.", "r²SCAN puts the magnetic metals Cr, Fe and Co too low in energy beside many of their compounds, so one that has been made can seem unstable, most of all where that element is among its competing phases.", "r²SCAN can give a metal moments that are too large, or that the real one lacks, and can choose the wrong order."], "caution": "Some of these results are doubtful; see the notes after them.", "structure": {"origin_choice": 2, "cell": {"a": 3.474, "c": 6.295}, "sites": [["Fe", "2a", 0.75, 0.25, 0], ["Rh", "2c", 0.25, 0.25, 0.3534], ["Si", "2c", 0.25, 0.25, 0.7246]], "relaxed_in": "r²SCAN", "starting_structure": "a calculated one from the Alexandria database"}, "values": {"sites": {"Fe": {"Vzz_1e21_V_per_m2": 4.62, "asymmetry": 0.0, "Vzz_axis": "along c"}, "Rh": {"Vzz_1e21_V_per_m2": -2.54, "asymmetry": 0.0}, "Si": {"Vzz_1e21_V_per_m2": -1.58, "asymmetry": 0.0}}}, "ground_state": {"method": "r²SCAN", "program": "dft", "energy_above_hull_meV_per_atom": 22, "magnetic_order": "antiferromagnetic"}, "notes_on_the_results": {"notes": ["By Löwdin's projections, Fe's d orbitals hold 6.75 electrons, and dxy + dx²−y² − (dxz + dyz)/2 − dz² is +0.15, with z along the axis of Vzz. These counts move charge from anions to cations, so they compare only between sites with like neighbours, and to about 0.03 electron. A positive imbalance makes Vzz more positive, but uneven p orbitals, which aren't counted, often outweigh it.", "At Rh and Si, a coarser mesh of k-points may change the gradient by up to a quarter, or by 0.04 × 10²¹ V/m² where it is small."]}, "run_times": {"this_property": ["r²SCAN single point with electric field gradients, 2 runs (12 atoms, spin-polarised): 15 s (588 k-points) and 23 s (1,296 k-points) on 16 vCPUs (AMD EPYC).", "r²SCAN single point (12 atoms, 576 k-points, spin-polarised): 21 s on 16 vCPUs (AMD EPYC).", "Together these used 16 vCPU-minutes."]}}